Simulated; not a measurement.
{"formula": "AlTi4Se4S4", "space_group": "F-43m", "property": "electric field gradients and quadrupole couplings", "method": {"name": "r²SCAN", "program": "dft", "known_error": "In our tests on 74 crystals, none a known magnet or with a U, 83 quadrupole couplings lay typically 10% from the measured ones, but small ones can be far off, and in four salts with nearly degenerate d orbitals Fe's Mössbauer splittings were mostly 1.6 to 3 times too large."}, "notes": ["The gradients are for atoms at rest. Vzz is the tensor's principal value of largest size. A coupling is the size of eQVzz/h, for the isotope's tabulated quadrupole moment Q (Stone, IAEA, INDC(NDS)-0833, 2021).", "The gradients are those of the magnetic state, whose order, uneven filling of the orbitals or slight distortion can give a site a gradient or an asymmetry that the structure's symmetry forbids. Where it makes a site's atoms differ, the largest is given. An NQR line leaves out the hyperfine field of that order, which would split it.", "The remaining notes are on the crystal's structure and ground state.", "r²SCAN can choose the wrong magnetic order, or give one to a crystal that really has none."], "caution": "The crystal's structure or ground state is in some doubt; see the notes after the results.", "structure": {"cell": {"a": 10.361}, "sites": [["Al", "4a", 0, 0, 0], ["Ti", "16e", 0.3924, 0.3924, 0.3924], ["Se", "16e", 0.1329, 0.1329, 0.1329], ["S", "16e", 0.6208, 0.6208, 0.6208]], "relaxed_in": "r²SCAN", "starting_structure": "a calculated one, made by putting other elements into a structure from the Materials Project or the Crystallography Open Database and relaxing it with the learned potential PET-OMat"}, "values": {"sites": {"Al": {"Vzz_1e21_V_per_m2": 0.0}, "Ti": {"Vzz_1e21_V_per_m2": 1.77, "asymmetry": 0.0, "Vzz_axis": "along ⟨111⟩", "isotope": "49Ti", "quadrupole_coupling_size_MHz": 10.6, "highest_NQR_line_MHz": 2.26}, "Se": {"Vzz_1e21_V_per_m2": 10.5, "asymmetry": 0.01}, "S": {"Vzz_1e21_V_per_m2": -0.54, "asymmetry": 0.08, "isotope": "33S", "quadrupole_coupling_size_MHz": 0.898, "highest_NQR_line_MHz": 0.45}}}, "ground_state": {"method": "r²SCAN", "program": "dft", "energy_above_hull_meV_per_atom": 12, "magnetic_order": "antiferromagnetic"}, "notes_on_the_results": {"notes": ["Among the atoms of Ti, Vzz lies along 4 different directions.", "The remaining notes are on the crystal's structure and ground state.", "Calculated moments can open a gap as narrow as this crystal's in one that is really a metal, as r²SCAN's do in TaSe₂, though a real gap may also be wider."]}, "run_times": {"this_property": ["r²SCAN single point with electric field gradients (26 atoms, 216 k-points, spin-polarised): 59 s on 16 vCPUs (AMD EPYC)."]}}